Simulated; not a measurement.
{"molecule": "ScH(NMe2)2", "what": "How bis(dimethylamido)hydridoscandium ionises, takes up an electron and breaks into ions, in the gas", "formula": "C4H13N2Sc", "ligands": {"NMe2": "dimethylamido"}, "about": "Each species is calculated as one molecule in vacuum, in its lowest form found. Molecules are chosen to fill series, and some have never been made.", "series": ["The ions of MH(NMe2)2, in the gas", "The ions of Sc(NMe2)2X, in the gas", "The ions of ScHX2, in the gas", "The ions of ScH₃₋ₙ(NMe2)ₙ, in the gas", "Ions by the loss of H from MH(NMe2)2, in the gas", "Ions by the loss of X from Sc(NMe2)2X, in the gas", "Ions by the loss of H from ScHX2, in the gas", "Ions by the loss of NMe2 from MH(NMe2)2, in the gas", "Ions by the loss of NMe2 from Sc(NMe2)2X, in the gas", "Ions by the loss of X from ScHX2, in the gas"], "method": {"program": "PySCF 2.15.1, with density fitting. Our own code converges most of its orbitals, by direct minimisation, moves the atoms, and does some of its sums in a faster order.", "structures": "Relaxed in ωB97X-D3(BJ) and def2-TZVP (def2-SVP on C and H past 12 atoms), with core potentials beyond Kr, and with diffuse s and p functions for an anion. Differences of its forces gave the harmonic vibrations. Hirshfeld's charges and spins rest on spherical, spin-restricted Hartree–Fock atoms in their ground configurations, with fractional fillings.", "search": "A neutral's shapes, conformers and spins were searched with the learned potential OrbMol-v2, and then with DFT. Each ion was relaxed in its likely spins, first in def2-SVP, from the neutral's structure, from forms that the potential proposed and, with up to 8 atoms, from stretched and bent ones. NMe2⁺ also started with a hydrogen moved on to the radical's N, O or S. An ion is given in the lowest form that any start reached, even if its bonds changed. Other isomers weren't searched for, and may lie lower.", "energies": "Differences of single points on those structures, with all electrons and scalar relativity (X2C), in x2c-TZVPPall with diffuse s, p and d functions (on H, x2c-TZVPall with a diffuse s). Each electronic state is the lowest found in ωB97X-D3(BJ), and the other methods start from it. Open shells are unrestricted, and so is a singlet where that was found to lower it. The main method is ωB97M-V, whose VV10 term is added after convergence, and B2GP-PLYP is a double hybrid. Each species has the spin that is lowest in ωB97M-V, unless all three other functionals put another lower. PBE0, and r²SCAN more so, tend to spread a hole or an extra electron too widely, which makes such ions too stable. An anion counts only if it holds its electron, in ωB97M-V and at its own structure, since the energy of one that doesn't depends on the basis.", "CCSD(T)": "On BHandHLYP's determinant of the same state, in x2c-QZVPPall with diffuse s to f functions (on H, x2c-TZVPPall with diffuse s and p). The empty orbitals are cut to the natural ones with fillings over about 10⁻⁴, and MP2 adds the rest. The valence is correlated, with the outer core of groups 1 to 12 and the filled d shell of groups 13 and 14. It isn't extrapolated to a complete basis.", "shared_terms": "Every method's value includes the same spin–orbit shift, from two-component X2C with Boettger's screening, in a split-valence basis, with 30% exact and 70% non-collinear Slater exchange, whose spin part is scaled where a transition metal's spin would otherwise change. In tests that scaling itself lowered a state by up to 0.14 eV (2% of an ionisation energy), and which states had it isn't recorded. The shift can also miss much of a degenerate level's lowering, which matters most in small radicals of heavy metals. Adiabatic values and thresholds are for 0 K, with the same unscaled zero-point energies. Vertical ones have none. An affinity is positive where the anion lies below the neutral.", "neutrals_whose_search_was_refined_in_PBE0-D3(BJ)_in_dft": ["ScH(NMe2)2", "Sc(NMe2)2", "NMe2"]}, "checks_against_measurements": ["On 24 measured vertical ionisation energies of transition metals' compounds (d⁰ and d¹⁰ halides and oxides, metallocenes and two carbonyls), ωB97M-V is off by a mean of 0.22 eV (2.3%), which passes the limit of 5% that was set beforehand, as do its trends. It had no case like this one, so this counts as unchecked.", "On 23 measured adiabatic ionisation energies of transition metals' compounds (small oxides, carbonyls, Cp compounds and three monofluorides), ωB97M-V is off by a mean of 0.22 eV (2.9%), which passes the limit of 5% that was set beforehand, as do its trends. It had no case like this one, so this counts as unchecked.", "On 36 measured adiabatic electron affinities of transition metals' compounds (mostly oxides and carbonyls, with only two halides), ωB97M-V is off by a mean of 0.20 eV (9.8%), which passes the limit of 12% that was set beforehand, as do its trends. It had no case like this one, so this counts as unchecked.", "On 14 measured vertical detachment energies (two thirds of them of metal halides' closed-shell anions), ωB97M-V is off by a mean of 0.13 eV (2.7%), but that is too few to judge. It gave no value for 1 more. Its mean signed error is -2.0%, and its largest is 0.22 eV. Its differences between related molecules are 17% off, and 5 of the 5 that are clearly not zero have the right sign. The other methods' mean errors are PBE0-D3(BJ) 11.1% on 14, r²SCAN-D4 15.0% on 14, B2GP-PLYP-D3(BJ) 5.4% on 14, CCSD(T) 1.2% on 14.", "On 16 measured thresholds of dissociative ionisation (of halomethanes, three hydrides and three carbonyls), ωB97M-V is off by a mean of 0.25 eV (2.1%), which passes the limit of 3% that was set beforehand, as do its trends. It had no case like this one, so this counts as unchecked.", "Vertical affinities and the other thresholds have no check of their own."], "check_of_the_search": "120 of these molecules, of up to 25 atoms, were drawn at random and calculated again from other starts, with twice the search. Of 63 main-group ones, 59 kept their ionisation energies and adiabatic affinity within 0.05 eV (about 0.5% of an ionisation energy), and in 1 a value changed by over 0.2 eV or only one search found the ion. Of 57 with a transition metal, 54 kept their ionisation energies and adiabatic affinity within 0.05 eV (about 0.5% of an ionisation energy), and in none a value changed by over 0.2 eV or only one search found the ion.", "check_in_a_second_code": "Psi4 1.11 repeated ωB97M-V's single points for 56 small molecules drawn at random, from its own first guess and with no search for the electronic state. Of 99 adiabatic ionisation energies and affinities, 88 agree within 0.02 eV (about 0.2% of an ionisation energy, or 1% of an affinity), and 9 differ by over 0.1 eV. In 8 of those Psi4's total energies are the higher, as they would be if it stopped in a higher state. The median difference is 0.3 meV. ", "doubts": ["Some of these results are doubtful; see the notes after them."], "ionisation": {"vertical_ionisation_energy": {"eV": {"ωB97M-V": 8.0, "PBE0-D3(BJ)": 7.6, "r²SCAN-D4": 7.38, "B2GP-PLYP-D3(BJ)": 8.0, "CCSD(T)": 8.08}, "agreement": "They agree on its sign, and span 0.70 eV (9% of ωB97M-V's).", "of_which_eV": {"spin–orbit": 0.0}}, "adiabatic_ionisation_energy": {"eV": {"ωB97M-V": 7.43, "PBE0-D3(BJ)": 7.3, "r²SCAN-D4": 7.23, "B2GP-PLYP-D3(BJ)": 7.45, "CCSD(T)": 7.57}, "agreement": "They agree on its sign, and span 0.34 eV (5% of ωB97M-V's).", "of_which_eV": {"zero-point": -0.03, "spin–orbit": 0.0}}, "the_ion's_relaxation_from_the_neutral's_structure_in_ωB97M-V_eV": -0.53, "the_orbital_that_is_emptied_in_ωB97M-V": {"percent_on": {"N 2p": 70, "H 1s": 18, "Sc 3d": 6}, "rms_radius_Å": 1.6, "without_that_electron_it_is_a": "doublet"}}, "attachment": {"adiabatic_electron_affinity": {"eV": {"ωB97M-V": 0.22, "PBE0-D3(BJ)": 0.36, "r²SCAN-D4": 0.43, "B2GP-PLYP-D3(BJ)": 0.28, "CCSD(T)": 0.36}, "agreement": "They agree on its sign, and span 0.21 eV (95% of ωB97M-V's).", "of_which_eV": {"zero-point": 0.08, "spin–orbit": 0.0}}, "anion's_vertical_detachment_energy": {"eV": {"ωB97M-V": 0.46, "PBE0-D3(BJ)": 0.6, "r²SCAN-D4": 0.62, "B2GP-PLYP-D3(BJ)": 0.52, "CCSD(T)": 0.59}, "agreement": "They agree on its sign, and span 0.16 eV (35% of ωB97M-V's).", "of_which_eV": {"spin–orbit": 0.0}}, "the_extra_electron's_orbital_in_the_relaxed_anion_in_ωB97M-V": {"percent_on": {"Sc 3d": 36, "Sc 4s": 30, "beyond the free atoms' filled and partly filled shells": 28}, "rms_radius_Å": 2.4, "without_that_electron_it_is_a": "singlet"}, "notes": ["At the neutral's structure, ScH(NMe2)2⁻ isn't bound in these calculations, so no vertical affinity is given."]}, "breaking": {"a_threshold_is": "The least energy that an electron has to bring, for two parts at rest in their lowest forms. An ion can appear later than that, since no barrier or rate of breaking is calculated, and attachment happens only at the molecule's resonances, which aren't calculated either. A negative threshold means that the step gives out energy. To break a bond into neutrals or an ion pair, an electron usually has to excite the molecule first, which can take several eV more than the energy given. Only the breaks that are listed were calculated, and another, such as one within a ligand or the loss of H2 or HX, may need less.", "breaks": [{"parts": [{"species": "Sc(NMe2)2", "name": "bis(dimethylamido)scandium", "spins": {"Sc(NMe2)2": "doublet", "Sc(NMe2)2⁺": "singlet", "Sc(NMe2)2⁻": "singlet"}, "in_ωB97M-V_eV": {"adiabatic ionisation energy": 5.26, "adiabatic electron affinity": 0.62}}, {"species": "H", "name": "hydrogen atom", "spins": {"H": "doublet", "H⁺": "singlet", "H⁻": "singlet"}, "in_ωB97M-V_eV": {"adiabatic ionisation energy": 13.45, "adiabatic electron affinity": 0.76}}], "thresholds": [{"bond dissociation energy at 0 K": "ScH(NMe2)2 → Sc(NMe2)2 + H", "eV": {"ωB97M-V": 3.28, "PBE0-D3(BJ)": 3.04, "r²SCAN-D4": 3.09, "B2GP-PLYP-D3(BJ)": 3.13, "CCSD(T)": 3.21}, "agreement": "They agree on its sign, and span 0.24 eV (7% of ωB97M-V's).", "of_which_eV": {"zero-point": -0.16, "spin–orbit": 0.0}}, {"dissociative ionisation": "e⁻ + ScH(NMe2)2 → Sc(NMe2)2⁺ + H + 2 e⁻", "eV": {"ωB97M-V": 8.54, "PBE0-D3(BJ)": 8.34, "r²SCAN-D4": 8.31, "B2GP-PLYP-D3(BJ)": 8.43, "CCSD(T)": 8.59}, "agreement": "They agree on its sign, and span 0.28 eV (3% of ωB97M-V's).", "of_which_eV": {"zero-point": -0.13, "spin–orbit": 0.0}, "dissociation_energy_of_ScH(NMe2)2⁺_into_these_in_ωB97M-V_eV": 1.11}, {"dissociative ionisation": "e⁻ + ScH(NMe2)2 → Sc(NMe2)2 + H⁺ + 2 e⁻", "eV": {"ωB97M-V": 16.74, "PBE0-D3(BJ)": 16.68, "r²SCAN-D4": 16.7, "B2GP-PLYP-D3(BJ)": 16.71, "CCSD(T)": 16.81}, "agreement": "They agree on its sign, and span 0.13 eV (1% of ωB97M-V's).", "of_which_eV": {"zero-point": -0.16, "spin–orbit": 0.0}, "dissociation_energy_of_ScH(NMe2)2⁺_into_these_in_ωB97M-V_eV": 9.3}, {"dissociative attachment": "e⁻ + ScH(NMe2)2 → Sc(NMe2)2⁻ + H", "eV": {"ωB97M-V": 2.66, "PBE0-D3(BJ)": 2.56, "r²SCAN-D4": 2.66, "B2GP-PLYP-D3(BJ)": 2.56, "CCSD(T)": 2.41}, "agreement": "They agree on its sign, and span 0.25 eV (9% of ωB97M-V's).", "of_which_eV": {"zero-point": -0.2, "spin–orbit": 0.0}, "dissociation_energy_of_ScH(NMe2)2⁻_into_these_in_ωB97M-V_eV": 2.88}, {"dissociative attachment": "e⁻ + ScH(NMe2)2 → Sc(NMe2)2 + H⁻", "eV": {"ωB97M-V": 2.52, "PBE0-D3(BJ)": 2.46, "r²SCAN-D4": 2.42, "B2GP-PLYP-D3(BJ)": 2.62, "CCSD(T)": 2.49}, "agreement": "They agree on its sign, and span 0.20 eV (8% of ωB97M-V's).", "of_which_eV": {"zero-point": -0.16, "spin–orbit": 0.0}, "dissociation_energy_of_ScH(NMe2)2⁻_into_these_in_ωB97M-V_eV": 2.74}, {"ion pair": "e⁻ + ScH(NMe2)2 → Sc(NMe2)2⁺ + H⁻ + e⁻", "eV": {"ωB97M-V": 7.78, "PBE0-D3(BJ)": 7.76, "r²SCAN-D4": 7.64, "B2GP-PLYP-D3(BJ)": 7.92, "CCSD(T)": 7.87}, "agreement": "They agree on its sign, and span 0.28 eV (4% of ωB97M-V's).", "of_which_eV": {"zero-point": -0.13, "spin–orbit": 0.0}}]}, {"parts": [{"species": "ScH(NMe2)", "name": "(dimethylamido)hydridoscandium", "spins": {"ScH(NMe2)": "doublet", "ScH(NMe2)⁺": "singlet", "ScH(NMe2)⁻": "singlet"}, "in_ωB97M-V_eV": {"adiabatic ionisation energy": 5.79, "adiabatic electron affinity": 0.6}}, {"species": "NMe2", "name": "dimethylaminyl radical", "spins": {"NMe2": "doublet", "NMe2⁺": "singlet", "NMe2⁻": "singlet"}, "in_ωB97M-V_eV": {"adiabatic ionisation energy, to NMe2⁺ (rearranged)": 5.76, "adiabatic electron affinity": 0.47}, "notes": ["NMe2⁺ has 1 stretched or broken C–H bond (1.97 Å) and 1 new N–H contact at a bonding distance (1.02 Å).", "In the search's def2-SVP, the lowest form with the neutral's bonds is a triplet 3.2 eV higher, which may not be a minimum."]}], "thresholds": [{"bond dissociation energy at 0 K": "ScH(NMe2)2 → ScH(NMe2) + NMe2", "eV": {"ωB97M-V": 3.83, "PBE0-D3(BJ)": 3.72, "r²SCAN-D4": 3.68, "B2GP-PLYP-D3(BJ)": 3.93, "CCSD(T)": 4.04}, "agreement": "They agree on its sign, and span 0.36 eV (9% of ωB97M-V's).", "of_which_eV": {"zero-point": -0.13, "spin–orbit": 0.0}}, {"dissociative ionisation": "e⁻ + ScH(NMe2)2 → ScH(NMe2)⁺ + NMe2 + 2 e⁻", "eV": {"ωB97M-V": 9.62, "PBE0-D3(BJ)": 9.54, "r²SCAN-D4": 9.44, "B2GP-PLYP-D3(BJ)": 9.74, "CCSD(T)": 9.89}, "agreement": "They agree on its sign, and span 0.45 eV (5% of ωB97M-V's).", "of_which_eV": {"zero-point": -0.1, "spin–orbit": 0.0}, "dissociation_energy_of_ScH(NMe2)2⁺_into_these_in_ωB97M-V_eV": 2.18}, {"dissociative ionisation": "e⁻ + ScH(NMe2)2 → ScH(NMe2) + NMe2⁺ (rearranged) + 2 e⁻", "eV": {"ωB97M-V": 9.58, "PBE0-D3(BJ)": 9.61, "r²SCAN-D4": 9.67, "B2GP-PLYP-D3(BJ)": 9.66, "CCSD(T)": 9.78}, "agreement": "They agree on its sign, and span 0.20 eV (2% of ωB97M-V's).", "of_which_eV": {"zero-point": 0.02, "spin–orbit": 0.0}, "dissociation_energy_of_ScH(NMe2)2⁺_into_these_in_ωB97M-V_eV": 2.15}, {"dissociative attachment": "e⁻ + ScH(NMe2)2 → ScH(NMe2)⁻ + NMe2", "eV": {"ωB97M-V": 3.23, "PBE0-D3(BJ)": 3.12, "r²SCAN-D4": 3.02, "B2GP-PLYP-D3(BJ)": 3.33, "CCSD(T)": 3.29}, "agreement": "They agree on its sign, and span 0.31 eV (10% of ωB97M-V's).", "of_which_eV": {"zero-point": -0.18, "spin–orbit": 0.0}, "dissociation_energy_of_ScH(NMe2)2⁻_into_these_in_ωB97M-V_eV": 3.45}, {"dissociative attachment": "e⁻ + ScH(NMe2)2 → ScH(NMe2) + NMe2⁻", "eV": {"ωB97M-V": 3.36, "PBE0-D3(BJ)": 3.32, "r²SCAN-D4": 3.28, "B2GP-PLYP-D3(BJ)": 3.47, "CCSD(T)": 3.53}, "agreement": "They agree on its sign, and span 0.25 eV (7% of ωB97M-V's).", "of_which_eV": {"zero-point": -0.21, "spin–orbit": 0.0}, "dissociation_energy_of_ScH(NMe2)2⁻_into_these_in_ωB97M-V_eV": 3.58}, {"ion pair": "e⁻ + ScH(NMe2)2 → ScH(NMe2)⁻ + NMe2⁺ (rearranged) + e⁻", "eV": {"ωB97M-V": 8.98, "PBE0-D3(BJ)": 9.0, "r²SCAN-D4": 9.01, "B2GP-PLYP-D3(BJ)": 9.06, "CCSD(T)": 9.02}, "agreement": "They agree on its sign, and span 0.08 eV (1% of ωB97M-V's).", "of_which_eV": {"zero-point": -0.03, "spin–orbit": 0.0}}]}], "notes": ["In ωB97M-V the lowest dissociative ionisation here is e⁻ + ScH(NMe2)2 → Sc(NMe2)2⁺ + H + 2 e⁻, at 8.54 eV. It's the lowest in the other methods too.", "In ωB97M-V the lowest dissociative attachment here is e⁻ + ScH(NMe2)2 → Sc(NMe2)2 + H⁻, at 2.52 eV. Another is lower in B2GP-PLYP-D3(BJ) and CCSD(T)."]}, "structures": [{"species": "ScH(NMe2)2", "spin": "singlet", "in_ωB97X-D3(BJ)": {"parts": [{"part": "Sc", "count": 1, "Hirshfeld_charge_e": 0.64}, {"part": "H", "count": 1, "distances_Å": {"Sc–H": 1.871}, "Hirshfeld_charge_e": -0.26}, {"part": "NMe2", "count": 2, "distances_Å": {"Sc–N": 1.973}, "Hirshfeld_charge_e": -0.19}], "angles_degrees": {"H–Sc–N": [120], "N–Sc–N": [121]}, "zero_point_energy_eV": 4.587, "atoms_Å": "Sc 0.000 0.000 0.000; H -1.747 -0.402 0.537; C 2.265 2.093 0.635; N 0.948 1.525 0.818; C 0.163 2.230 1.816; H 2.219 3.150 0.303; H 2.860 2.071 1.570; H 2.827 1.531 -0.128; H -0.837 1.766 1.922; H 0.639 2.208 2.817; H 0.002 3.293 1.549; C 0.043 -2.186 -1.878; N 0.876 -1.105 -1.381; C 2.178 -1.065 -2.006; H -0.944 -2.178 -1.377; H -0.144 -2.105 -2.968; H 0.495 -3.181 -1.693; H 2.109 -0.924 -3.104; H 2.777 -0.232 -1.603; H 2.750 -1.999 -1.834"}}, {"species": "ScH(NMe2)2⁺", "spin": "doublet", "⟨S²⟩_in_ωB97M-V": 0.75, "starts_relaxed": {"by the learned potential": 26, "by DFT": 3}, "in_ωB97X-D3(BJ)": {"parts": [{"part": "Sc", "count": 1, "Hirshfeld_charge_e": 0.79, "Hirshfeld_spin": 0.04}, {"part": "H", "count": 1, "distances_Å": {"Sc–H": 1.806}, "Hirshfeld_charge_e": -0.22, "Hirshfeld_spin": 0.0}, {"part": "NMe2", "count": 1, "distances_Å": {"Sc–N": 2.235}, "Hirshfeld_charge_e": 0.43, "Hirshfeld_spin": 0.95}, {"part": "NMe2", "count": 1, "distances_Å": {"Sc–N": 1.899}, "Hirshfeld_charge_e": 0.0, "Hirshfeld_spin": 0.0}], "angles_degrees": {"H–Sc–N": [113, 123], "N–Sc–N": [124]}, "zero_point_energy_eV": 4.557, "atoms_Å": "Sc 0.000 0.000 0.000; H -1.679 -0.371 0.552; C 2.201 2.326 0.859; N 0.889 1.765 1.044; C 0.059 2.426 2.020; H 2.119 3.386 0.555; H 2.755 2.312 1.816; H 2.767 1.770 0.099; H -0.924 1.937 2.102; H 0.558 2.420 3.007; H -0.080 3.487 1.740; C -0.055 -2.044 -1.739; N 0.897 -1.015 -1.331; C 2.176 -1.061 -2.017; H -1.006 -1.943 -1.169; H -0.315 -1.963 -2.809; H 0.328 -3.060 -1.541; H 2.049 -0.936 -3.106; H 2.835 -0.255 -1.656; H 2.687 -2.023 -1.842"}}, {"species": "ScH(NMe2)2⁻", "spin": "doublet", "⟨S²⟩_in_ωB97M-V": 0.75, "starts_relaxed": {"by the learned potential": 26, "by DFT": 3}, "in_ωB97X-D3(BJ)": {"parts": [{"part": "Sc", "count": 1, "Hirshfeld_charge_e": 0.05, "Hirshfeld_spin": 0.9}, {"part": "H", "count": 1, "distances_Å": {"Sc–H": 1.919}, "Hirshfeld_charge_e": -0.29, "Hirshfeld_spin": 0.01}, {"part": "NMe2", "count": 2, "distances_Å": {"Sc–N": 2.035}, "Hirshfeld_charge_e": -0.38, "Hirshfeld_spin": 0.05}], "angles_degrees": {"H–Sc–N": [112, 113], "N–Sc–N": [109]}, "zero_point_energy_eV": 4.508, "atoms_Å": "Sc 0.000 0.000 0.000; H -1.919 0.040 -0.036; C 1.728 2.588 -0.498; N 0.787 1.852 0.300; C 0.333 2.610 1.439; H 1.306 3.547 -0.881; H 2.653 2.859 0.065; H 2.037 1.996 -1.376; H -0.399 2.026 2.028; H 1.159 2.885 2.134; H -0.171 3.561 1.147; C 0.017 -1.329 -2.777; N 0.802 -0.803 -1.691; C 2.214 -0.876 -1.950; H -1.060 -1.252 -2.547; H 0.188 -0.782 -3.734; H 0.235 -2.402 -2.985; H 2.518 -0.288 -2.849; H 2.788 -0.480 -1.093; H 2.569 -1.918 -2.120"}}], "notes_on_the_results": {"doubts": ["In the reference determinant of CCSD(T), ScH(NMe2)⁻ is a mixture of spins (⟨S²⟩ is 0.58, against 0.00 for a pure singlet), which makes CCSD(T) less sure."]}, "run_times": ["ωB97X-D3(BJ) relaxations of a neutral species, with its vibrations, and its single points in four functionals and with spin–orbit coupling, and its ions at that structure, its Hartree–Fock orbitals and its dipole in small fields, in PySCF, 2 runs (19 to 20 atoms): 804 to 1,132 s each on 8 vCPUs (AMD EPYC).", "CCSD(T) in a quadruple-zeta basis, in PySCF, 11 runs (19 to 20 atoms): 722 to 15,569 s each on 32 vCPUs (AMD EPYC, Intel Xeon).", "search over the ions' shapes, conformers and spins, with the learned potential OrbMol-v2, 4 runs (9 to 20 atoms): 46 to 115 s each on 4 vCPUs (AMD EPYC).", "ωB97X-D3(BJ) relaxations of a cation, with its vibrations, and its single points in four functionals and with spin–orbit coupling, in PySCF, 2 runs (19 to 20 atoms): 589 to 1,408 s each on 8 vCPUs (AMD EPYC).", "ωB97X-D3(BJ) relaxations of an anion, with its vibrations, and its single points in four functionals and with spin–orbit coupling, in PySCF, 2 runs (19 to 20 atoms): 1,376 to 1,490 s each on 8 vCPUs (AMD EPYC, Intel Xeon).", "ωB97X-D3(BJ) relaxations of a neutral species, with its vibrations, and its single points in four functionals and with spin–orbit coupling, and its ions at that structure, its Hartree–Fock orbitals and its dipole in small fields, in PySCF, 3 runs (1 to 11 atoms): 6 to 1,493 s each on 4 vCPUs (AMD EPYC).", "CCSD(T) in a quadruple-zeta basis, in PySCF, 6 runs (1 to 9 atoms): 4 to 250 s each on 4 vCPUs (AMD EPYC, Intel Xeon).", "ωB97X-D3(BJ) relaxations of a cation, with its vibrations, and its single points in four functionals and with spin–orbit coupling, in PySCF, 3 runs (1 to 11 atoms): 4 to 717 s each on 4 vCPUs (AMD EPYC, Intel Xeon).", "ωB97X-D3(BJ) relaxations of an anion, with its vibrations, and its single points in four functionals and with spin–orbit coupling, in PySCF, 3 runs (1 to 11 atoms): 4 to 1,050 s each on 4 vCPUs (AMD EPYC).", "search over shapes, conformers and spins, with the learned potential OrbMol-v2 (11 atoms): 27 s on 4 vCPUs (AMD EPYC).", "CCSD(T) in a quadruple-zeta basis, in PySCF, 6 runs (11 atoms): 149 to 1,337 s each on 8 vCPUs (AMD EPYC)."]}